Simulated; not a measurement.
{"formula": "Cs2LiVCl6", "space_group": "P-3m1", "property": "band gap and magnetic moments under pressure", "method": {"name": "r²SCAN+U+rVV10 (U = 1 eV on V), from cells of slightly less and more volume with the shape and atoms relaxed, at 0 K", "program": "dft", "known_error": "In our tests of r²SCAN on nine mostly stiff crystals without moments, the gap's dE/d ln V was on average 1.0 eV from the measured one and its dE/dP 7 meV per GPa, though a soft crystal's error per GPa can be many times that, and those tests say nothing of a magnet's slopes."}, "notes": ["The remaining notes are on the crystal's structure and ground state.", "In our tests on five chlorides and bromides, the gap in r²SCAN with a U was up to 1.5 eV too narrow.", "r²SCAN+U+rVV10 can choose the wrong magnetic order, or give one to a crystal that really has none."], "caution": "Some of these results are doubtful; see the notes after them.", "values": {"gap_slope_with_pressure_meV_per_GPa": -25.8, "gap_slope_with_log_volume_eV": 0.51, "least_direct_gap_slope_with_log_volume_eV": 0.48, "log_moment_slope_with_log_volume": 0.03, "hydrostatic_bulk_modulus_GPa": 19.7}, "structure": {"cell": {"a": 7.132, "c": 5.997}, "sites": [["Cs", "2d", "1/3", "2/3", 0.2432], ["Li", "1a", 0, 0, 0], ["V", "1b", 0, 0, 0.5], ["Cl", "6i", 0.157, 0.843, 0.7346]], "relaxed_in": "r²SCAN+U+rVV10 (U = 1 eV on V)", "starting_structure": "a calculated one, made by putting other elements into a structure from the Materials Project or the Crystallography Open Database and relaxing it with the learned potential PET-OMat"}, "ground_state": {"method": "r²SCAN+U+rVV10", "program": "dft", "energy_above_hull_meV_per_atom": 0, "band_gap_eV": 1.68, "magnetic_order": "antiferromagnetic"}, "notes_on_the_results": {"notes": ["With 2% less and more volume (steps of 0.02 in ln V), and the shape and atoms relaxed, in the same magnetic order, the pressure changes by +0.42 and −0.36 GPa, which is a bulk modulus of 19.7 GPa. Each 1% of volume changes a by 0.35% and c by 0.30%.", "The r²SCAN+U+rVV10 gap changes by −10 meV when squeezed and by +10 meV when stretched, so dE/d ln V is 0.51 eV and dE/dP is −25.8 meV per GPa.", "The least direct gap changes by −10 meV when squeezed and by +10 meV when stretched, so its dE/d ln V is 0.48 eV and its dE/dP is −24.2 meV per GPa.", "The integral of the spin density's size, which is 0.23 μB per atom, changes by −0.06% when squeezed and by +0.06% when stretched, so d ln m/d ln V is 0.03.", "A slope of under 1 eV in the volume is within the method's error, so even its sign is unsure."]}, "run_times": {"this_property": ["r²SCAN+U+rVV10 relaxation in a fixed cell, 11 runs (20 atoms, 96 k-points, spin-polarised): from 23 s (1 step) to 3.5 min (3 steps) on 16 vCPUs, summing to 17 min.", "r²SCAN+U+rVV10 single point with band energies, 3 runs (20 atoms, 96 k-points, spin-polarised): from 43 s (bands at 53 k-points) to 49 s (bands at 65 k-points) on 16 vCPUs (Intel Xeon), summing to 2.3 min.", "Together these used 5.1 vCPU-hours."]}}